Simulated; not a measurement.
{"formula": "ZrIrCuSn", "space_group": "F-43m", "property": "refractive index and optical absorption", "method": {"name": "r²SCAN by independent particles, moved to HSE06's gap, without excitons, local fields, phonons or spin–orbit coupling", "program": "dft", "known_error": "In our tests on 54 crystals with direct gaps over 1.2 eV, it missed the refractive index measured below the gap by 3% on average, while Abbe numbers were about a quarter too high, and absorption near the edge was often only half the measured."}, "notes": ["The onsets share the error of HSE06's gap. In our tests on nine compounds of Pd, Pt or Ir without moments, none an oxide, fluoride or chloride, HSE06 missed the measured gap by 0.3 eV on average, either way.", "The remaining notes are on the crystal's structure and ground state.", "In an intermetallic compound, boride, carbide or silicide of a transition metal, the gap in r²SCAN can be too wide as well as too narrow."], "caution": "Some of these results are doubtful; see the notes after them.", "structure": {"cell": {"a": 6.468}, "sites": [["Zr", "4a", 0, 0, 0], ["Ir", "4c", 0.25, 0.25, 0.25], ["Cu", "4d", 0.75, 0.75, 0.75], ["Sn", "4b", 0.5, 0.5, 0.5]], "relaxed_in": "r²SCAN", "starting_structure": "a calculated one from the Open Quantum Materials Database"}, "values": {"refractive_index_at_long_wavelengths": 4.64, "electronic_permittivity": 21.5, "refractive_index_at_589_nm": 6.22, "abbe_number": null, "onset_of_direct_absorption_at_1_per_μm_eV": 1.52, "onset_above_band_gap_eV": 0.82, "onset_of_direct_absorption_at_10_per_μm_eV": 1.73, "direct_absorption_at_589_nm_per_μm": 43, "efficiency_of_an_ideal_solar_cell_0.5_μm_thick_by_direct_absorption_percent": 10.4}, "ground_state": {"method": "r²SCAN", "program": "dft", "energy_above_hull_meV_per_atom": 97, "magnetic_order": "none"}, "notes_on_the_results": {"notes": ["Every transition is moved up by 0.49 eV, which makes the least direct gap 1.51 eV, as in HSE06. The band gap in HSE06 is 0.70 eV, and without phonons nothing is absorbed between the two.", "The transition across r²SCAN's least direct gap, at L, is allowed: its Kane energy 2|p|²/m is 1.98 eV, as a mean over polarisations. That is summed over the 2 transitions within about 0.03 eV of the lowest.", "Up to 9 eV, the mean ε₂, smoothed by 0.1 eV, has peaks of 36 at 2.2 eV, 27 at 3.1 eV, 20 at 5.1 eV and 9.8 at 7.4 eV.", "Light of 589 nm lies above the direct gap, so the index there is the real part of a complex one, which we haven't tested and which can change fast with the wavelength. The index doesn't rise from 656 nm to 486, where it is 6.60 and 4.65, so it has no Abbe number.", "Sunlight (AM1.5G) offers 60.7 mA/cm² above the band gap of 0.70 eV, of which a film 500 nm thick on a mirror, with no reflection at its front, absorbs 28.2 by direct transitions. With only the radiative loss of a perfect absorber with that gap, a film's efficiency would be 10.4%. With so indirect a gap a real film also absorbs with a phonon's help, as silicon does, and could be far more efficient.", "Spin–orbit coupling, which is left out, widens the band gap by 0.08 eV, but hardly changes the least direct one."]}, "run_times": {"this_property": ["HSE06 single point with band energies (4 atoms, 6×6×6 k-mesh, bands at 2 k-points): 10 s on 16 vCPUs (AMD EPYC).", "r²SCAN single point with independent-particle optics (4 atoms, 8×8×8 k-mesh, 56 bands, k·p interpolation between the k-points): 59 s on 4 vCPUs (Intel Xeon).", "r²SCAN single point with independent-particle optics (4 atoms, 8×8×8 k-mesh, 1 k-point for the optics, 17 empty bands): 10 s on 4 vCPUs (AMD EPYC).", "Together these used 7.3 vCPU-minutes."]}}